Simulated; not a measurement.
{"formula": "BaNb7O9", "space_group": "P4/mmm", "property": "Raman spectrum", "method": {"name": "harmonic modes at Γ, from force constants by perturbation theory in r²SCAN", "program": "The DFT code, with our own scripts for the modes and their symmetries", "known_error": "In our tests on 8 metals, half of 23 measured Raman lines were met within 2.1%, but three were 13 to 15% off."}, "notes": ["The lines' areas aren't calculated.", "The k-points can move a metal's low modes far: in our tests a denser mesh raised one by half in one metal, and made a large imaginary one real in another."], "caution": "Some of these results are doubtful; see the notes after them.", "values": {"lines_allowed_by_symmetry": 12, "strongest_line_cm-1": null, "strongest_line_percent_of_area": null, "strongest_line_efficiency_1e-9_per_cm_per_sr": null, "total_efficiency_1e-9_per_cm_per_sr": null, "lines": [{"frequency_cm-1": 92, "symmetry": "Eg", "kinetic_energy_and_motion": "Nb 87%"}, {"frequency_cm-1": 168, "symmetry": "Eg", "kinetic_energy_and_motion": "Nb 92%"}, {"frequency_cm-1": 172, "symmetry": "A1g", "kinetic_energy_and_motion": "Nb 83%, O 17%"}, {"frequency_cm-1": 192, "symmetry": "Eg", "kinetic_energy_and_motion": "Nb 95%"}, {"frequency_cm-1": 220, "symmetry": "B1g", "kinetic_energy_and_motion": "Nb 95%"}, {"frequency_cm-1": 281, "symmetry": "A1g", "kinetic_energy_and_motion": "Nb 95%"}, {"frequency_cm-1": 316, "symmetry": "Eg", "kinetic_energy_and_motion": "O 87%"}, {"frequency_cm-1": 326, "symmetry": "A1g", "kinetic_energy_and_motion": "O 90%"}, {"frequency_cm-1": 478, "symmetry": "Eg", "kinetic_energy_and_motion": "O 95%; stretches Nb–O"}, {"frequency_cm-1": 499, "symmetry": "B1g", "kinetic_energy_and_motion": "O 95%; stretches Nb–O"}, {"frequency_cm-1": 513, "symmetry": "Eg", "kinetic_energy_and_motion": "O 92%; stretches Nb–O"}, {"frequency_cm-1": 563, "symmetry": "A1g", "kinetic_energy_and_motion": "O 88%; stretches Nb–O"}], "optical_modes_by_where_symmetry_allows_them": {"Raman": "4A1g + 2B1g + 6Eg", "infrared": "7A2u + 10Eu", "neither Raman nor infrared": "3B2u"}}, "structure": {"cell": {"a": 4.201, "c": 12.443}, "sites": [["Ba", "1a", 0, 0, 0], ["Nb", "1d", 0.5, 0.5, 0.5], ["Nb", "2h", 0.5, 0.5, 0.1684], ["Nb", "4i", 0, 0.5, 0.3285], ["O", "1c", 0.5, 0.5, 0], ["O", "2e", 0, 0.5, 0.5], ["O", "2g", 0, 0, 0.3345], ["O", "4i", 0, 0.5, 0.1608]], "relaxed_in": "r²SCAN", "starting_structure": "a measured one from the Crystallography Open Database"}, "ground_state": {"method": "r²SCAN", "program": "dft", "energy_above_hull_meV_per_atom": 0, "magnetic_order": "none"}, "notes_on_the_results": {"notes": ["In r²SCAN the crystal has no gap, so any laser would be in resonance.", "A separate calculation of its harmonic spectrum, by frozen waves, found no imaginary mode at its own wavevectors."]}, "run_times": {"this_property": ["r²SCAN DFPT Γ-point phonons with their ground state (17 atoms, 392 k-points): 24 min on 16 vCPUs (AMD EPYC)."]}}